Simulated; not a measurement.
{"formula": "Sc4FeAu3", "space_group": "P4/mmm", "property": "Bader charges", "method": {"name": "r²SCAN, with Bader's analysis of the density", "program": "our DFT code", "known_error": "In our tests on over 100 crystals, our DFT code's and VASP's mean charges of an element differed by 0.01 e in the median, and by about 0.3 e at most, in perchlorates, where our DFT code's match a calculation with all the electrons."}, "notes": ["Sites are numbered by element in the order of the structure's list, and are given only where an element's atoms differ by 0.05 e or more.", "A Bader charge is not an oxidation state: in a salt it's usually smaller, and in an alloy it also counts how the atoms share the space.", "Our own script averages the atoms' charges, and gives any maximum of the density on a bond between two like atoms of a non-metal or metalloid to those atoms.", "Electrons between the atoms, as in an electride, count as an atom's unless the density has a maximum there.", "The values leave out spin–orbit coupling.", "The remaining notes are on the crystal's structure and ground state.", "r²SCAN puts the magnetic metals Cr, Fe and Co too low in energy beside many of their compounds, so one that has been made can seem unstable, most of all where that element is among its competing phases.", "r²SCAN can give a metal moments that are too large, or that the real one lacks, and can choose the wrong order."], "caution": "The crystal's structure or ground state is in some doubt; see the notes after the results.", "structure": {"cell": {"a": 3.329, "c": 13.471}, "sites": [["Sc", "2g", 0, 0, 0.1144], ["Sc", "2g", 0, 0, 0.3711], ["Fe", "1c", 0.5, 0.5, 0], ["Au", "1d", 0.5, 0.5, 0.5], ["Au", "2h", 0.5, 0.5, 0.244]], "relaxed_in": "r²SCAN", "starting_structure": "a guess, made by putting other elements into a known structure and scaling its cell"}, "values": {"mean_charges_e": {"Sc": 1.57, "Fe": -1.37, "Au": -1.64}, "charges_of_unlike_sites_e": {"Sc1": 1.48, "Sc2": 1.66}, "mean_basin_volumes_Å3": {"Sc": 11.1, "Fe": 22.6, "Au": 27.4}}, "ground_state": {"method": "r²SCAN", "program": "our DFT code", "energy_above_hull_meV_per_atom": 75, "magnetic_order": "ferromagnetic", "kind_of_order_is_decided_in_this_method": false}, "notes_on_the_results": {"notes": ["The remaining notes are on the crystal's structure and ground state.", "The magnetic order is undecided, since the lowest states are too close to rank with confidence."]}, "run_times": {"this_property": ["Our DFT code, r²SCAN single point with Bader charges (8 atoms, 576 k-points, spin-polarised): 82 s on 4 vCPUs (AMD EPYC)."]}}